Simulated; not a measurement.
{"formula": "C2H3CdCl2N3S", "space_group": "P2_1/c", "property": "band gap under pressure", "method": {"name": "r²SCAN+rVV10, from cells of slightly less and more volume with the shape and atoms relaxed, at 0 K", "program": "dft", "known_error": "In our tests of r²SCAN on nine mostly stiff crystals without moments, the gap's dE/d ln V was on average 1.0 eV from the measured one and its dE/dP 7 meV per GPa, though a soft crystal's error per GPa can be many times that."}, "notes": ["Its molecules, chains or layers are only weakly bound to one another, so the modulus, and any slope per GPa, is rough.", "The remaining notes are on the crystal's structure and ground state.", "The gap in r²SCAN+rVV10 is typically 20 to 30% too narrow, by our tests."], "values": {"gap_slope_with_pressure_meV_per_GPa": -76.4, "gap_slope_with_log_volume_eV": 1.35, "least_direct_gap_slope_with_log_volume_eV": 1.39, "hydrostatic_bulk_modulus_GPa": 17.7}, "structure": {"cell": {"a": 7.577, "b": 7.208, "c": 13.943, "beta": 116.01}, "sites": [["Cd", "4e", 0.0088, 0.1692, 0.2462], ["C", "4e", 0.253, 0.5747, 0.5129], ["C", "4e", 0.3176, 0.2435, 0.9953], ["N", "4e", 0.1506, 0.5101, 0.4149], ["N", "4e", 0.1885, 0.1729, 0.907], ["N", "4e", 0.2464, 0.7491, 0.0412], ["H", "4e", 0.1328, 0.6701, 0.9901], ["H", "4e", 0.295, 0.7192, 0.1195], ["H", "4e", 0.3637, 0.1132, 0.5032], ["S", "4e", 0.4063, 0.0906, 0.1003], ["Cl", "4e", 0.1419, 0.0675, 0.6644], ["Cl", "4e", 0.2811, 0.5887, 0.7919]], "relaxed_in": "r²SCAN+rVV10", "starting_structure": "a measured one from the Crystallography Open Database"}, "ground_state": {"method": "r²SCAN+rVV10", "program": "dft", "energy_above_hull_meV_per_atom": 185, "band_gap_eV": 4.01, "magnetic_order": "none"}, "notes_on_the_results": {"notes": ["With 2% less and more volume (steps of 0.02 in ln V), and the shape and atoms relaxed, the pressure changes by +0.38 and −0.32 GPa, which is a bulk modulus of 17.7 GPa. Each 1% of volume changes a by 0.84%, b by 0.03% and c by 0.24%, and the angles too.", "The r²SCAN+rVV10 gap changes by −29 meV when squeezed and by +25 meV when stretched, so dE/d ln V is 1.35 eV and dE/dP is −76.4 meV per GPa.", "The least direct gap changes by −29 meV when squeezed and by +26 meV when stretched, so its dE/d ln V is 1.39 eV and its dE/dP is −78.2 meV per GPa."]}, "run_times": {"this_property": ["r²SCAN+rVV10 relaxation in a fixed cell, 9 runs (48 atoms, 60 k-points): from 21 s (1 step) to 88 s (9 steps) on 16 vCPUs, summing to 7.4 min.", "r²SCAN+rVV10 single point with band energies, 3 runs (48 atoms, 18 k-points): from 25 s to 44 s (both of those: bands at 38 k-points) on 16 vCPUs, summing to 1.8 min.", "Together these used 2.5 vCPU-hours."]}}